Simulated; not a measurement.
{"formula": "Cs2PbBr2Cl4", "space_group": "I4/mmm", "property": "band gap", "method": {"name": "HSE06, without phonons or spin–orbit coupling, but for the values that name the coupling", "program": "dft", "known_error": "In our tests on 150 semiconductors to which it gave 1 to 4 eV, HSE06 missed the measured gap by 0.3 eV on average, and was up to about 1 eV too narrow in ionic ones."}, "notes": ["The change that spin–orbit coupling makes to the gap is from HSE06 made self-consistent with it.", "In our tests on 16 gaps under 4 eV, HSE06 with the coupling was 0.2 eV narrower than measured on average, and it can be 1 eV narrower in an ionic crystal."], "values": {"band_gap_eV": 1.76, "gap_type": "direct", "valence_top_at": "Γ", "conduction_bottom_at": "Γ", "least_direct_gap_eV": 1.76, "band_gap_with_spin_orbit_eV": 1.69, "least_direct_gap_with_spin_orbit_eV": 1.69}, "structure": {"cell": {"a": 7.553, "c": 10.264}, "sites": [["Cs", "4d", 0, 0.5, 0.25], ["Pb", "2a", 0, 0, 0], ["Br", "4e", 0, 0, 0.2603], ["Cl", "8h", 0.24, 0.24, 0]], "relaxed_in": "r²SCAN+rVV10", "starting_structure": "a calculated one from the Alexandria database"}, "ground_state": {"method": "r²SCAN+rVV10", "program": "dft", "energy_above_hull_meV_per_atom": 8, "band_gap_eV": 1.02, "band_gap_with_spin_orbit_eV": 0.95, "magnetic_order": "none"}, "run_times": {"this_property": ["HSE06 single point with band energies (9 atoms, 75 k-points, bands at 5 k-points): 33 s on 16 vCPUs (Intel Xeon).", "HSE06 single point (9 atoms, 16 k-points): 9 s on 16 vCPUs (Intel Xeon).", "HSE06+SOC single point (9 atoms, 16 k-points): 72 s on 16 vCPUs (Intel Xeon).", "Together these used 30 vCPU-minutes."]}}